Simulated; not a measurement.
{"formula": "Ba2LaSbO6", "space_group": "R-3", "property": "effective masses", "method": {"name": "r²SCAN without spin–orbit coupling or phonons, as the bare bands' conductivity masses, averaged over each edge's carriers at 300 K", "program": "The DFT code and BoltzTraP2 26.3.1"}, "notes": ["A carrier's mass is the harmonic mean over directions.", "The distance to the next band is the least at one k-point, among the states within 0.1 eV of the edge.", "Coordinates of k are in the reciprocal axes of the conventional cell.", "The remaining notes are on the crystal's structure and ground state.", "The gap in r²SCAN is typically 20 to 30% too narrow, by our tests."], "caution": "Some of these results are doubtful; see the notes after them.", "structure": {"cell": {"a": 6.14, "c": 14.85}, "sites": [["Ba", "6c", 0, 0, 0.2519], ["La", "3a", 0, 0, 0], ["Sb", "3b", 0, 0, 0.5], ["O", "18f", 0.031, 0.4664, 0.2441]], "relaxed_in": "r²SCAN", "starting_structure": "a calculated one from the Materials Project"}, "values": {"electron_mass_mₑ": 0.73, "electron_masses_by_direction_mₑ": {"in the ab plane": 0.72, "along c": 0.75}, "electron_density_of_states_mass_mₑ": 1.5, "effective_density_of_conduction_states_at_300_K_per_cm3": 4.7e+19, "conduction_bottom_at": "zone-boundary point k = (0, 0.5, 1)", "distance_to_the_next_conduction_band_eV": 0.54, "hole_mass_mₑ": 4.6, "hole_masses_by_direction_mₑ": {"in the ab plane": 4.6, "along c": 4.5}, "hole_density_of_states_mass_mₑ": 13, "effective_density_of_valence_states_at_300_K_per_cm3": 1.1e+21, "valence_top_at": "zone-boundary point k = (0, 0.5, 1)", "distance_to_the_next_valence_band_eV": 0.05}, "ground_state": {"method": "r²SCAN", "program": "dft", "energy_above_hull_meV_per_atom": 0, "magnetic_order": "none"}, "notes_on_the_results": {"notes": ["HSE06 puts the conduction bottom at Γ, so the electrons' masses may differ from these."], "on_the_method": {"known_error": "We have no test on bands as narrow as its holes', whose masses depend strongly on the functional, and whose real carriers often hop as small polarons, while in our tests the electrons' masses of 12 semiconductors were 8% off HSE06's."}}, "run_times": {"this_property": ["r²SCAN single point with band energies, 2 runs (10 atoms, 4×4×4 k-mesh): 16 s (bands at 83 k-points) and 17 s (bands at 60 k-points) on 4 vCPUs (Intel Xeon).", "r²SCAN single point with band energies, 4 runs (10 atoms, 4×4×4 k-mesh): from 12 s (bands at 278 k-points) to 20 s (bands at 320 k-points) on 16 vCPUs, summing to 59 s.", "BoltzTraP2, band interpolation and Boltzmann transport (10 atoms, 5 bands, 659 irreducible k-points): 28 s on 4 vCPUs (AMD EPYC).", "Together these used 20 vCPU-minutes."]}}